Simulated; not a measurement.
{"formula": "C12H8CdN2O4S", "space_group": "P-42_1m", "property": "dielectric response", "method": {"name": "r²SCAN perturbation theory for the field, and r²SCAN+rVV10 finite displacements for the vibrations, at 0 K", "program": "dft", "known_error": "In our tests against measurements, in r²SCAN, electronic permittivities of main-group and closed-shell compounds were typically 4% too high (65 crystals), but no tested crystal was molecular or hydrogen-bonded."}, "notes": ["Harmonic stretches of bonds to H lie several per cent above the real ones.", "The indices and the reflectance, at normal incidence, hold well below the gap and above the vibrations, and the polarisability is by Clausius and Mossotti's relation. A single permittivity is a mean over directions, and the single index and the reflectance follow from the mean electronic permittivity. The principal indices are listed lowest first, and the birefringence is their spread.", "Tensors have x along a and y in the plane of a and b, and a Born tensor is that of the atom at its site's listed position, with a row for each direction of the field. An element's sites are numbered in the structure's order.", "The listed frequencies are harmonic, at Γ and transverse, with each degenerate set given once, and a negative one is imaginary. Stability away from Γ wasn't calculated.", "The remaining notes are on the crystal's structure and ground state.", "The gap in r²SCAN+rVV10 is typically 20 to 30% too narrow, by our tests."], "values": {"static_permittivity": null, "electronic_permittivity": 2.88, "ionic_permittivity": null, "refractive_index": 1.7, "principal_refractive_indices": [1.546, 1.546, 1.968], "birefringence": 0.421, "reflectance_below_the_gap": 0.067, "electronic_polarisability_Å3_per_formula_unit": 31.0, "static_permittivity_tensor": null, "electronic_permittivity_tensor": [[2.39, 0, 0], [0, 2.39, 0], [0, 0, 3.87]], "born_charges_e": [{"site": "N1", "mean": -0.77, "tensor": [[-0.43, -0.02, 0], [-0.02, -0.43, 0], [0, 0, -1.46]]}, {"site": "N2", "mean": -0.77, "tensor": [[-0.47, -0.05, 0], [-0.05, -0.47, 0], [0, 0, -1.35]]}, {"site": "H1", "mean": 0.24, "tensor": [[0.23, -0.01, -0.05], [-0.01, 0.23, -0.05], [-0.11, -0.11, 0.26]]}, {"site": "H2", "mean": 0.14, "tensor": [[0.11, -0.04, -0.02], [-0.04, 0.11, -0.02], [-0.02, -0.02, 0.22]]}, {"site": "H3", "mean": 0.07, "tensor": [[0.1, -0.03, -0.05], [-0.03, 0.1, -0.05], [-0.03, -0.03, -0.01]]}, {"site": "H4", "mean": 0.08, "tensor": [[0.11, -0.02, 0.05], [-0.02, 0.11, 0.05], [0.02, 0.02, 0.03]]}, {"site": "Cd", "mean": 2.9, "tensor": [[2.61, -0.05, 0], [-0.05, 2.61, 0], [0, 0, 3.5]]}, {"site": "C1", "mean": 0.43, "tensor": [[0.23, 0.15, 0], [0.15, 0.23, 0], [0, 0, 0.83]]}, {"site": "C2", "mean": -0.15, "tensor": [[-0.13, 0.01, 0], [0.01, -0.13, 0], [0, 0, -0.19]]}, {"site": "C3", "mean": -0.18, "tensor": [[-0.13, 0.01, 0], [0.01, -0.13, 0], [0, 0, -0.26]]}, {"site": "C4", "mean": 0.45, "tensor": [[0.19, 0.16, 0], [0.16, 0.19, 0], [0, 0, 0.98]]}, {"site": "C5", "mean": 0.28, "tensor": [[0.11, 0.06, -0.28], [0.06, 0.11, -0.28], [0.18, 0.18, 0.63]]}, {"site": "C6", "mean": 0.31, "tensor": [[0.17, 0.11, 0.29], [0.11, 0.17, 0.29], [-0.12, -0.12, 0.59]]}, {"site": "C7", "mean": -0.29, "tensor": [[-0.11, 0, 0.32], [0, -0.11, 0.32], [0.01, 0.01, -0.66]]}, {"site": "C8", "mean": -0.31, "tensor": [[-0.13, -0.01, -0.29], [-0.01, -0.13, -0.29], [-0.03, -0.03, -0.67]]}, {"site": "O", "mean": -1.74, "tensor": [[-1.07, -0.05, -0.07], [0.17, -2.4, -0.68], [0.01, -0.68, -1.76]]}, {"site": "S", "mean": 3.99, "tensor": [[3.9, 0.43, 0], [-0.43, 3.9, 0], [0, 0, 4.17]]}], "infrared_active_frequencies_cm-1": [30, 49, 68, 78, 96, 100, 112, 124, 137, 147, 171, 177, 184, 250, 267, 295, 302, 404, 435, 483, 540, 556, 562, 567, 584, 591, 652, 678, 681, 735, 752, 755, 825, 838, 881, 970, 983, 1024, 1031, 1084, 1089, 1097, 1101, 1114, 1124, 1163, 1171, 1238, 1256, 1293, 1296, 1348, 1354, 1358, 1444, 1463, 1512, 1538, 1556, 1560, 1625, 1637, 2277, 3180, 3181, 3190, 3191, 3195, 3196, 3212, 3215], "permittivity_that_each_adds": null, "other_optical_frequencies_cm-1": [-65, 24, 62, 64, 67, 104, 104, 136, 168, 300, 373, 377, 382, 385, 416, 470, 478, 561, 643, 735, 860, 861, 881, 882, 884, 987, 990, 998, 1001, 1004, 1005, 1025, 1032, 1085, 1090, 1093, 1168, 1241, 1255, 1352, 1513, 1537, 1622, 1635, 2277, 3181, 3190, 3196, 3216], "highest_polar_longitudinal_frequency_cm-1": 3216}, "structure": {"cell": {"a": 6.857, "c": 14.312}, "sites": [["N", "2c", 0, 0.5, 0.1275], ["N", "2c", 0, 0.5, 0.7987], ["H", "4e", 0.2128, 0.7128, 0.1341], ["H", "4e", 0.2116, 0.7116, 0.7937], ["H", "4e", 0.2222, 0.7222, 0.3075], ["H", "4e", 0.222, 0.722, 0.6183], ["Cd", "2c", 0, 0.5, 0.966], ["C", "2c", 0, 0.5, 0.322], ["C", "2c", 0, 0.5, 0.4208], ["C", "2c", 0, 0.5, 0.5055], ["C", "2c", 0, 0.5, 0.6042], ["C", "4e", 0.1191, 0.6191, 0.175], ["C", "4e", 0.1189, 0.6189, 0.7514], ["C", "4e", 0.124, 0.624, 0.2716], ["C", "4e", 0.1241, 0.6241, 0.6546], ["O", "8f", 0.0168, 0.8268, 0.9387], ["S", "2a", 0, 0, 0]], "relaxed_in": "r²SCAN+rVV10", "starting_structure": "a measured one from the Crystallography Open Database"}, "ground_state": {"method": "r²SCAN+rVV10", "program": "dft", "energy_above_hull_meV_per_atom": 310, "magnetic_order": "none"}, "notes_on_the_results": {"notes": ["The static permittivity is too unsure to count as a result. A vibration at Γ is imaginary, at 65i cm⁻¹, so in r²SCAN+rVV10 the crystal would distort, unless zero-point motion or heat holds it. The ions' response holds only at a minimum. Moving the atoms along the vibration at 65i cm⁻¹ would lower the space group to P-4. As calculated, the static permittivity would be 4.12 in the plane of a and b and 5.52 along c, with a mean of 4.58.", "The lowest optical vibration's kinetic energy is 63% O and 29% C, and the highest one's 91% H.", "By site, the lowest vibration's kinetic energy is 63% O, 13% C5 and 11% C7."]}, "run_times": {"this_property": ["r²SCAN+rVV10 finite-difference Γ-point phonons with their ground state (56 atoms, 32 k-points): 20 min on 16 vCPUs (Intel Xeon).", "r²SCAN DFPT permittivity and Born charges with their ground state (56 atoms, 32 k-points, further k-points of its own for the field's response): 70 s on 16 vCPUs (Intel Xeon).", "Together these used 5.5 vCPU-hours."]}}